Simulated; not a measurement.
{"property": "binding of a point defect to a dislocation", "host": "ZnTe", "host_structure": "zinc-blende", "dislocation": "30° Shockley partial", "burgers_vector": "1/6⟨112⟩, 2.50 Å long", "line": "⟨110⟩", "glide_plane": "{111}", "core": "Zn core", "form": "glide set, unreconstructed", "defect": "interstitial Na", "series": ["Interstitials at the 30° Shockley partial (Zn core) in ZnTe, by defect", "Interstitial Na at the dislocations of ZnTe, by dislocation"], "definition": "The defect's energy in the perfect crystal less that at its best place found at the core, each over the same cell without it, so that a positive value means attraction. The defect is defined by the atoms added and removed, and may take any shape. The main value has the Fermi level at the middle of each method's own gap, and on each side the charge that HSE06 makes stable there, among those found. The cores' own bands keep their filling.", "cell": "A periodic cell of 576 atoms, 17.3 Å long along the line, has two straight dislocations of opposite sign, joined by a ribbon of intrinsic stacking fault. Each lies 21 Å from the nearest other, and the cell was strained to cancel its mean stress, except along the line. The two cores are chemically unlike, and can carry opposite charges, which shifts each one's electrostatic potential. One dislocation takes the defect.", "method": "Plane-wave PAW DFT in our DFT code, at 0 K, with no vibrations or spin–orbit coupling. Every run has a cutoff of 330 eV (the middle of its fade, and below the program's default for many elements), with our DFT code's larger frozen core for Te, and Gaussian smearing of 0.01 eV. r²SCAN relaxed the structures, at its own lattice. The values in HSE06 and a dielectric-dependent r²SCAN hybrid (12.7% exact exchange, which is 1/ε∞ in r²SCAN) are single points on those. Each supercell's energy follows our DFT code's search for lower electronic states, magnetic ones included. The reference is a perfect supercell of 576 atoms with the same length along the line. Forces are under 0.02 eV/Å, at the k-point (¼, ¼, ¼). Charged cells have Kumagai and Oba's correction, with r²SCAN's static permittivity (a mean of 10.5), and the two cells are aligned by the potential at the atoms farthest from the cores. A charge counts only where our own test finds its carriers bound to the defect, and not spread through the cell or along a core. A carrier that only a hybrid's own relaxation would trap is missed.", "search": "At the core the learned potential PET-MAD made 96 relaxations, from unlike hollows and other places and from random leaps. At each charge of the main search another learned potential relaxed 76 starts. In 184 more in all, the interstitial had changed places with a near atom. DFT relaxed 26 structures: the lowest of those, and at other charges its own lowest and some with a bond opened, and some for their likeness to the crystal's best. The perfect crystal was searched likewise, with 11 in DFT.", "known_errors": "This kind of calculation missed its small check against measurements. In Si, r²SCAN binds neutral O 44% and neutral B 90% more strongly than measured, and neutral Au 53% more weakly, though measurements average over sites. A weaker check of sites, mostly against images of nitride alloys, passed with 9 of 10: in eight cases in GaN, AlN and diamond (four from one experiment) r²SCAN puts the solute on the observed side of the core, as its size alone would, and in GaN it picks the dislocation that gathers more Al, but not the one that gathers more Mg. Binding energies in other hosts, and the charge levels, are unchecked. In 15 repeats, a cell with 1.8 times the atoms changed r²SCAN's binding by 0.025 eV (3%) on average, and by up to 0.08 eV (20%) for a charged dopant in GaAs. In 5, a longer line changed it by 0.016 eV (1%) on average. In 29 random cases, two searches from different seeds, one twice as wide and neither with exchanges of atoms, gave main values within 0.05 eV in 25. For a vacancy and an interstitial in SiC they differed by 0.6 and 0.7 eV (19 and 66%). In 6 cases the energy at some charge differed by over 0.1 eV, so the other charges and the levels are less sure. On 67 bindings in 14 semiconductors, r²SCAN in VASP differed by 0.024 eV (2%) on average, and at most by 0.18 eV (43%), for Cu in InP. That leaves out five in which VASP ended in another spin state, and those in which it gave no value. In 58 tests of r²SCAN, PBEsol and RPBE on small cells, these settings gave forces within 0.5% of those at 600 eV with the default cores.", "doubts": ["A charged defect's binding here includes the electrostatic potential of a charged line, which depends on the distance to the other core, and in a real crystal on its screening.", "Some of these results are doubtful; see the notes after them."], "charge": {"at_the_core": -1, "in_the_perfect_crystal": 1}, "binding_energy_eV": {"r²SCAN": 0.39, "HSE06": 0.15, "dielectric-dependent r²SCAN hybrid": 0.31}, "agreement": "All find attraction. They span 0.24 eV, or 85% of their mean size.", "by_charge": {"+3": {"r²SCAN at the core": "leaves holes in a band", "r²SCAN in the perfect crystal": "leaves holes in a band"}, "+1": {"r²SCAN at the core": "4 Zn + 6 Te at 2.85–3.45 Å, 0.0 μB", "r²SCAN in the perfect crystal": "4 Zn + 6 Te at 2.83–3.09 Å, 0.0 μB", "binding_eV": {"r²SCAN": -0.07, "HSE06": -0.08}}, "0": {"r²SCAN at the core": "5 Te + 6 Zn at 3.00–3.70 Å, 1.0 μB", "r²SCAN in the perfect crystal": "4 Te + 1 Zn at 2.74–3.01 Å, 1.0 μB, and metastable, as freeing carriers to a band gains 0.75 eV"}, "−1": {"r²SCAN at the core": "4 Zn + 5 Te at 2.98–3.47 Å, 0.0 μB", "r²SCAN in the perfect crystal": "4 Te + 1 Zn at 2.79–2.96 Å, 0.0 μB, and metastable, as freeing carriers to a band gains 0.32 eV"}, "−2": {"r²SCAN at the core": "6 Te + 5 Zn at 3.08–3.83 Å, 1.0 μB, but not stable while the clean core is neutral, so the core itself may hold these carriers", "r²SCAN in the perfect crystal": "not calculated"}, "−3": {"r²SCAN at the core": "6 Te + 5 Zn at 3.08–3.67 Å, 0.0 μB, but not stable while the clean core is neutral, so the core itself may hold these carriers", "r²SCAN in the perfect crystal": "leaves electrons in a band"}}, "charge_levels": {"about": "Transitions between the charges that count, in eV above the perfect crystal's valence edge, so with no shallow, hydrogen-like ones. HSE06 has only the charges that r²SCAN makes stable in or near its gap, at the core or in the crystal. The core's are given only within the window in which the clean core stays neutral, as judged by the clean array's bands and by opening or forming a bond to trap two carriers, with like trials of one.", "r²SCAN": {"crystal's_gap": 1.8, "in_the_perfect_crystal": "none found", "window": [0.44, 1.04], "at_the_core": {"+1/−1": 0.67}, "binding_eV_with_the_Fermi_level_at_the_window's_ends": [-0.07, 0.7]}, "HSE06": {"crystal's_gap": 2.24, "in_the_perfect_crystal": "none found", "window": [0.5, 1.39], "at_the_core": {"+1/−1": 1.01}, "binding_eV_with_the_Fermi_level_at_the_window's_ends": [-0.08, 0.71]}}, "by_place": {"about": "r²SCAN's binding at each unlike place that it relaxed, with the charge +1 there and in the perfect crystal.", "columns": ["x from the core's middle (Å)", "y", "the clean site's volume (% over the crystal's)", "nearest atoms", "binding (eV)"], "rows": [[4.6, -2.6, 2.4, "4 Zn + 6 Te at 2.85–3.45 Å", -0.07], [0.5, -2.4, 5.7, "4 Zn + 6 Te at 2.97–3.57 Å", -0.08], [-1.9, -6.3, 2.2, "4 Zn + 6 Te at 2.83–3.16 Å", -0.14], [-3.3, -2.8, 1.8, "4 Zn + 6 Te at 2.83–3.19 Å", -0.27], [-4.8, 0.8, -0.7, "4 Zn + 6 Te at 2.80–3.15 Å", -0.28], [-0.2, 0.5, 5.3, "4 Zn + 4 Te at 2.81–3.38 Å", -0.51]]}, "structures_in_r²SCAN": {"about": "Of the main states. Atoms are given in Å from the guest, with z along the line, and at the core y normal to {111}. The crystal's nearest neighbours are 2.65 Å apart. An interstitial's clean site is the six nearest atoms of the clean cell. A Löwdin charge depends on its basis, and suits only a comparison of the two places.", "clean_core": {"period_ang": 4.32, "in_8.65_ang_of_line": {"rings_of_3_4_5_or_7_atoms": {}, "atoms_without_their_four_usual_neighbours": {"Zn bonded to 3 Te": 2}}, "shortest_and_longest_bonds_ang": {"Zn–Te": [2.56, 2.72]}, "least_and_greatest_bond_angle_deg": [93, 125]}, "at_the_core": {"ang_from_the_core's_middle": 0.5, "side": "level with its middle", "clean_site's_Voronoi_volume_percent_over_the_crystal's": 5.4, "electron's_potential_energy_at_the_clean_site_over_the_far_atoms'_eV": -0.53, "nearest_atoms": "4 Zn + 5 Te at 2.98–3.47 Å", "host_atoms_that_moved_over_0.3_bonds": 1, "Lowdin_charge_e": 0.58, "moment_added_to_the_cell_muB": 0.0, "charge_correction_eV": 0.06, "atoms": ["Na 0.00 0.00 0.00", "Zn 0.34 -0.20 -2.95", "Zn 0.35 -0.13 2.97", "Te 0.39 2.39 1.84", "Te 2.48 -1.31 1.30", "Te -1.84 -1.37 -2.14", "Te -1.92 -1.35 2.16", "Zn -3.22 -0.44 0.03", "Zn -0.88 3.26 -0.28", "Te 0.40 2.35 -2.53", "Te -3.28 2.21 -0.16", "Zn 3.85 -0.44 -0.80", "Te 2.61 -1.37 -3.12", "Zn 2.89 3.18 1.59", "Te 4.06 2.21 -0.61", "Zn -1.51 -4.06 -1.75", "Zn 2.38 -3.95 0.89"]}, "in_the_perfect_crystal": {"nearest_atoms": "4 Zn + 6 Te at 2.83–3.09 Å", "host_atoms_that_moved_over_0.3_bonds": 0, "Lowdin_charge_e": 0.57, "moment_added_to_the_cell_muB": 0.0, "charge_correction_eV": 0.07, "atoms": ["Na 0.00 0.00 0.00", "Zn 1.33 -0.94 -2.31", "Zn 1.34 -0.95 2.31", "Zn -2.67 -0.94 0.00", "Zn 0.00 2.83 0.00", "Te -1.26 -1.78 2.18", "Te -2.52 1.78 0.00", "Te 1.26 1.78 2.18", "Te -1.26 -1.78 -2.18", "Te 1.26 1.78 -2.18", "Te 2.52 -1.78 0.00"]}}, "notes_on_the_results": {"doubts": ["Atoms over two bonds from the defect moved by up to 0.8 Å, so the core has shifted or been rebuilt, and the value holds for one defect in each 17 Å of line."]}, "run_times": ["r²SCAN relaxation of the host alone in the dipole's cell, with a search for lower electronic states, in our DFT code (576 atoms): 57 s on one H100.", "a search of a defect's sites and shapes, with the learned potential PET-MAD, 2 runs (576 atoms): 288 to 333 s each on 16 vCPUs (AMD EPYC).", "r²SCAN relaxation of the defect in the dipole's cell, with a search for lower electronic states, in our DFT code, 26 runs (577 atoms): 54 to 340 s each on one H100.", "relaxations with a learned potential, and not DFT, 16 runs (577 atoms): 5 to 34 s each on one shared H100.", "r²SCAN relaxation of the host after the guest has left, in the dipole's cell, with a search for lower electronic states, in our DFT code, 6 runs (576 atoms): 71 to 89 s each on one H100.", "HSE06 single point of the defect in the dipole's cell, with a search for lower electronic states, in our DFT code, 4 runs (577 atoms): 127 to 140 s each on one H100.", "HSE06 single point of the host alone in the dipole's cell, with a search for lower electronic states, in our DFT code (576 atoms): 124 s on one H100.", "r²SCAN relaxation of carriers that the clean core traps, in the dipole's cell, with a search for lower electronic states, in our DFT code, 6 runs (576 atoms): 71 to 359 s each on one H100.", "HSE06 single point of carriers that the clean core traps, in the dipole's cell, with a search for lower electronic states, in our DFT code, 3 runs (576 atoms): 129 to 148 s each on one H100.", "dielectric-dependent r²SCAN hybrid single point of the defect in the dipole's cell, with a search for lower electronic states, in our DFT code (577 atoms): 180 s on one H100.", "dielectric-dependent r²SCAN hybrid single point of the host alone in the dipole's cell, with a search for lower electronic states, in our DFT code (576 atoms): 190 s on one H100.", "r²SCAN relaxation of the host alone in the perfect supercell, with a search for lower electronic states, in our DFT code (576 atoms): 49 s on one H100.", "r²SCAN relaxation of the defect in the perfect supercell, with a search for lower electronic states, in our DFT code, 11 runs (577 atoms): 52 to 91 s each on one H100.", "HSE06 single point of the defect in the perfect supercell, with a search for lower electronic states, in our DFT code, 2 runs (577 atoms): 132 to 142 s each on one H100.", "HSE06 single point of the host alone in the perfect supercell, with a search for lower electronic states, in our DFT code (576 atoms): 127 s on one H100.", "dielectric-dependent r²SCAN hybrid single point of the defect in the perfect supercell, with a search for lower electronic states, in our DFT code (577 atoms): 183 s on one H100.", "dielectric-dependent r²SCAN hybrid single point of the host alone in the perfect supercell, with a search for lower electronic states, in our DFT code (576 atoms): 191 s on one H100."]}